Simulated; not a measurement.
{"property": "adsorption energy", "adsorbate": "SiI4", "adsorbate_name": "silicon tetraiodide", "adsorbate_formula": "I4Si", "surface": "α-cristobalite SiO₂(101) with 4.9 single silanols per nm²", "series": ["Adsorption of the compounds SiX4 on α-cristobalite SiO₂(101) with 4.9 single silanols per nm², changing the ligands", "Adsorption of the compounds MI4 on α-cristobalite SiO₂(101) with 4.9 single silanols per nm², changing the central atom M", "Adsorption of SiI4 on hydroxylated crystalline oxides, changing the oxide", "Adsorption of SiI4 on hydroxylated SiO₂, changing its form and face", "Adsorption of SiI4 on the metals, nitrides and oxides that meet in selective deposition, changing the surface"], "definition": "The energy of the slab with one adsorbate, less those of the relaxed clean slab and the free adsorbate, so that a negative one means binding. It has no zero-point, thermal or spin–orbit term.", "method": "Plane-wave PAW DFT, with a dipole correction and Gaussian smearing of 0.01 eV, extrapolated to none. r²SCAN+rVV10 relaxed the slabs at a cutoff of 570 eV with the Γ point. rev-vdW-DF2, RPBE-D3, HSE06-D3 and ωB97M-V are self-consistent single points on those structures, at 510 eV (570 for ωB97M-V). D3 is the dftd3 library's, with zero damping for RPBE and Becke–Johnson damping for HSE06. The free adsorbate is in a box, at Γ. The DFT code's cutoffs are the middle of a smooth edge, and its single points have its search for lower electronic states. The slab's runs have no spin, and that with the adsorbate was tested for a magnetic state.", "slab": "The slab was cut from the bulk crystal, with two sheets of tetrahedra. Its lowest layers are held at the bulk's places, and their cut bonds are capped with H. Its top was annealed with the learned potential PET-MAD-S 1.6, and r²SCAN+rVV10 then chose among several forms. Its cell has 64 O, 32 Si and 16 H, and one adsorbate on one side, which is 0.61 per nm².", "search": "The learned potential PET-MAD with D3 and another learned potential proposed poses from 208 starts and 48 further moves. DFT took a few steps in 10 trials, and went on to relax 4. The search was for the whole molecule, and didn't look for its reactions, whose products may lie much lower. Starts were put in contact, so a barrier may lie between the gas and a structure here.", "known_errors": "Against 14 measured energies of small molecules on hydroxylated silica, r²SCAN+rVV10 failed our check. It missed them by 0.51 eV on average (95% of their mean), mostly binding too strongly, and changes between like cases by 0.30 eV (326%). The other methods' errors in the energies were 83% in rev-vdW-DF2, 78% in RPBE-D3, 101% in HSE06-D3 and 93% in ωB97M-V. All but one of those cases set a powder against the best site of a small patch of glass, which has deep hollows and strained Si. They leave out additions across a Si–O bond, by a rule made after the first results. On quartz, the one crystal, r²SCAN+rVV10's error was 5%. None of those adsorbates had I or Si. In 76 adsorptions of molecules on silicon and, less often, its oxide and nitride, mostly weak ones, the mean differences from our values corrected to CCSD(T) were 8% (0.05 eV) for r²SCAN+rVV10, 10% for rev-vdW-DF2, 12% for ωB97M-V, 15% for RPBE-D3 and 17% for HSE06-D3. In 70 random cases, two searches that were at least as thorough as this one differed by over 0.05 eV in five (by up to 1.2 eV, or about 50%), and in a sixth only one of them found a minimum with the molecule whole. So a lower structure is missed in a few per cent or more. In 25 cases, 1.3 to 2 times the area moved the energy by 0.02 eV on average (1%), and 0.19 at most. In 27 cases on nine crystalline faces, a slab half as thick again moved it by 0.01 eV on average (1%) and 0.08 at most, but on rutile TiO₂(110) the thickness moved it by up to 0.3 eV (12%).", "adsorption_energy_eV": {"r²SCAN+rVV10": -0.64, "rev-vdW-DF2": -0.54, "RPBE-D3": -0.59, "HSE06-D3": -0.87, "ωB97M-V": -0.69}, "agreement": "The 5 functionals agree on the sign. They span 0.33 eV, or 52% of r²SCAN+rVV10's value.", "log10_of_the_desorption_rate_per_s": {"about": "Only an estimate, which takes the binding energy for the barrier. Its prefactor of 1e16 per second is assumed, and could be off by two or three powers of ten. Each 0.1 eV of error in the energy is about another, and r²SCAN+rVV10 mostly binds too strongly, so the true rate is probably higher, and may lie outside the range. A reaction may come first.", "150 °C": {"r²SCAN+rVV10": 8, "range_over_the_functionals": [6, 10]}, "300 °C": {"r²SCAN+rVV10": 10, "range_over_the_functionals": [8, 11]}}, "in_r²SCAN+rVV10": {"geometry": {"about": "A bond here is a distance within 0.4 Å of the sum of two covalent radii, or 0.3 Å with H.", "binding": "No atom of it is within bonding distance of the surface. It accepts 1 hydrogen bond.", "hydrogen_bonds_ang": [{"surface O–H···I": 2.7}], "height_of_its_lowest_I_over_the_outermost_O_ang": 1.4, "its_most_changed_bonds_free_and_adsorbed_ang": {"I–Si": [[2.438, 2.46], [2.438, 2.453], [2.438, 2.43], [2.438, 2.433]]}, "largest_move_in_the_slab_but_for_H_ang": {"O": 0.4}, "shortest_distance_to_its_periodic_images_ang": 9.21}, "parts_of_the_energy_eV": {"straining_the_slab": 0.13, "straining_the_adsorbate": 0.01, "joining_the_two_in_those_shapes": -0.78}, "rVV10's_term_within_the_whole_eV": -0.41, "bader_charges_e": {"net_on_the_adsorbate's_atoms": 0.09, "at_its_closest_bonds_before_and_after": {"surface H (which had bonds to 1 O)": [0.62, 0.61], "adsorbate I (which had bonds to 1 Si)": [-0.51, -0.49]}}, "dipole_of_the_free_adsorbate_debye": 0.02, "shift_of_the_vacuum_level_on_adsorption_eV": -0.29, "vibrations": {"about": "Harmonic and unscaled. The slab is fixed. Modes against the surface are rough, and those under 100 cm⁻¹ aren't listed.", "free_per_cm": [404, 402, 402, 168], "adsorbed_per_cm": [411, 401, 384, 166], "change_of_zero_point_energy_on_adsorption_eV": 0.01}, "other_relaxed_structures": [{"binding": "No atom of it is within bonding distance of the surface. It accepts 1 hydrogen bond.", "energy_from_the_same_zero_eV": -0.6}, {"binding": "No atom of it is within bonding distance of the surface, and it has no ordinary hydrogen bond.", "energy_from_the_same_zero_eV": -0.56}], "structure": {"about": "In Å, from the slab's nearest atom, with z along the outward normal.", "cell_ang": [[12.857, 0.0, 0.0], [-2.052, 12.692, 0.0], [0.0, 0.0, 29.0]], "adsorbate": ["Si -0.18 -2.97 2.22", "I -0.66 -3.46 4.55", "I 1.35 -1.04 2.10", "I -2.23 -2.41 1.05", "I 1.00 -4.88 1.24"], "nearest_atoms_of_the_slab": ["H 0.00 0.00 0.00", "H 3.02 -3.07 0.00", "H 3.48 -0.31 -0.31", "O -0.69 -4.07 -1.76", "O 3.33 0.64 -0.33", "O -0.26 0.50 -0.78", "O -2.30 -5.79 -0.42", "O -5.69 -2.50 -0.31", "O -3.27 -4.16 -2.18", "O 3.43 -2.65 -0.76", "O -4.37 -0.79 -1.73", "H -2.04 -6.72 -0.34"]}}, "orbital_levels_from_the_vacuum_eV": {"about": "A thin slab's edges differ from a thick crystal's, and may be those of either face. An empty level within 1.2 eV of the vacuum is left out.", "r²SCAN+rVV10": {"clean_slab_over_the_whole_zone": {"highest_filled": -8.31, "lowest_empty": -1.59}, "free_adsorbate": {"highest_filled": -6.88, "lowest_empty": -3.25}, "with_the_adsorbate_on_the_mesh": {"highest_filled": -6.98, "lowest_empty": -3.41, "shares_of_those_on_the_adsorbate": [0.96, 0.94]}}, "HSE06": {"clean_slab_over_the_whole_zone": {"highest_filled": -9.17, "lowest_empty": -1.4}, "free_adsorbate": {"highest_filled": -7.33, "lowest_empty": -3.08}, "with_the_adsorbate_on_the_mesh": {"highest_filled": -7.41, "lowest_empty": -3.19, "shares_of_those_on_the_adsorbate": [0.96, 0.94]}}}, "runs_below": "They are those on the slab with its adsorbate, and any that ran out of memory. The references' had like inputs, and are left out with their warnings. The first steps were stopped after six on purpose, which the DFT code can call a failure.", "run_times": ["relaxations with a learned potential, and not DFT (117 atoms): 30 s on one shared H100.", "search for poses with the learned potential PET-MAD-S 1.6.0 and D3 (117 atoms): 1,573 s on 16 vCPUs (AMD EPYC).", "r²SCAN+rVV10 first steps from several poses in the DFT code, 3 runs (117 atoms): 117 to 227 s each on 8 vCPUs (AMD EPYC).", "r²SCAN+rVV10 relaxation, 4 runs (117 atoms): 31 to 237 s each on 8 vCPUs (AMD EPYC, Intel Xeon).", "r²SCAN+rVV10 forces at displaced structures, for vibrations, in the DFT code (117 atoms): 715 s on 8 vCPUs (AMD EPYC).", "r²SCAN+rVV10 single point, 3 runs (117 atoms): 106 to 169 s each on 8 vCPUs (AMD EPYC).", "rev-vdW-DF2 and RPBE single points (117 atoms): 54 s on 8 vCPUs (AMD EPYC).", "HSE06 single point (117 atoms): 15 s on one H200.", "ωB97M-V single point (117 atoms): 25 s on one H200."]}